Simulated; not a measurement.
{"formula": "Y2PtS", "space_group": "R-3m", "property": "plasma frequency and Fermi velocity", "method": {"name": "r²SCAN", "program": "The DFT code and BoltzTraP2 26.3.1", "known_error": "In our tests on 28 metals, its plasma frequencies missed the measured ones by 13% in the median and were mostly too high, most of all in the magnets Fe and FeSn, at 1.7 and 2.6 times the measured."}, "notes": ["BoltzTraP2 interpolated the bands from 313 irreducible k-points. The sums over the Fermi surface are at 300 K, without spin–orbit coupling. The plasma frequency is Drude's, unscreened. All electrons are taken to have one mean free path λ, which isn't calculated. Correlations that make electrons heavier are left out.", "These are the figures of the magnetic order that is given, and can change much with that order."], "caution": "The crystal's structure or ground state is in some doubt; see the notes after the results.", "structure": {"cell": {"a": 3.919, "c": 20.824}, "sites": [["Y", "6c", 0, 0, 0.2517], ["Pt", "3a", 0, 0, 0], ["S", "3b", 0, 0, 0.5]], "relaxed_in": "r²SCAN", "starting_structure": "a calculated one from the Alexandria database"}, "values": {"plasma_frequency_eV": 2.88, "rms_fermi_velocity_1e5_m_per_s": 3.64, "resistivity_times_mean_free_path_1e-16_ohm_m2": 23.6, "lowest_plasma_frequency_eV": 1.83, "highest_plasma_frequency_eV": 3.28, "resistivity_times_mean_free_path_along_best_axis_1e-16_ohm_m2": 18.7, "resistivity_times_mean_free_path_along_worst_axis_1e-16_ohm_m2": 49.3}, "ground_state": {"method": "r²SCAN", "program": "dft", "energy_above_hull_meV_per_atom": null, "magnetic_order": "antiferromagnetic"}, "notes_on_the_results": {"notes": ["The plasma frequency is 3.28 eV in the ab plane and 1.83 along c, with a root mean square of 2.88. On their own k-mesh, these sums have 0.55 states per eV and atom at the Fermi level.", "The resistivity times λ is 18.7 × 10⁻¹⁶ Ω m² in the ab plane and 49.3 along c, with a harmonic mean of 23.6.", "The remaining notes are on the crystal's structure and ground state.", "The spin density's absolute value adds up to 0.57 μB per formula unit, and the moments within atomic spheres, without their signs, to 0.05. Before it's relaxed, this state lies 1.6 meV per atom below the one without spin, and 1.5 on a finer k-mesh. DFT often gives a metal weak moments that the real one lacks, so this one's may not be real.", "A further run with spin–orbit coupling ended with markedly other moments than the ground state's, which may or may not be the coupling's doing.", "The energy above the hull has no value, since the competing phases weren't searched for spins that no one atom holds, which could lower them too. The crystal's state without spin lies at least 83 meV per atom above the hull, by our list of measured and predicted phases in the same method, and perhaps much more. Another structure of this formula, one from Alexandria in space group Cmcm, lies 79 meV per atom below the crystal's state without spin."]}, "run_times": {"this_property": ["r²SCAN single point with band energies (8 atoms, 1,568 k-points, bands at 121 k-points, spin-polarised): 4.5 min on 4 vCPUs (Intel Xeon).", "r²SCAN single point with band energies, 2 runs (8 atoms, 1,568 k-points, spin-polarised): 83 s (bands at 320 k-points) and 2.5 min (bands at 313 k-points) on 16 vCPUs (Intel Xeon).", "BoltzTraP2, band interpolation and Boltzmann transport, 2 runs (8 atoms, 8 bands): 5 s (121 irreducible k-points) and 5 s (313 irreducible k-points) on 4 vCPUs (Intel Xeon).", "Together these used 80 vCPU-minutes."]}}